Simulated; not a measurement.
{"formula": "GdScS3", "space_group": "Pnma", "property": "refractive index and optical absorption", "method": {"name": "r²SCAN by independent particles, moved to HSE06's gap, without excitons, local fields, phonons or spin–orbit coupling", "program": "dft", "known_error": "We have no test on magnets, and in our tests on 54 other crystals with direct gaps over 1.2 eV, it missed the refractive index measured below the gap by 3% on average."}, "notes": ["In a magnet one shift for all transitions is crude, and those within an ion's own shell, which colour many such crystals, are missing. r²SCAN misplaces the f levels of Gd, so the transitions from or to them are unreliable.", "The onsets share the error of HSE06's gap. In our tests on 150 semiconductors to which it gave 1 to 4 eV, HSE06 missed the measured gap by 0.3 eV on average, and was up to about 1 eV too narrow in ionic ones.", "The remaining notes are on the crystal's structure and ground state.", "The gap in r²SCAN is typically 20 to 30% too narrow, by our tests.", "r²SCAN can choose the wrong magnetic order, or give one to a crystal that really has none."], "caution": "The crystal's structure or ground state is in some doubt; see the notes after the results.", "structure": {"cell": {"a": 7.055, "b": 9.525, "c": 6.418}, "sites": [["Gd", "4c", 0.0993, 0.25, 0.4611], ["Sc", "4a", 0, 0, 0], ["S", "4c", 0.4549, 0.25, 0.6396], ["S", "8d", 0.1855, 0.5681, 0.6769]], "relaxed_in": "r²SCAN", "starting_structure": "a measured one from the Crystallography Open Database"}, "values": {"refractive_index_at_long_wavelengths": 2.6, "electronic_permittivity": 6.76, "refractive_index_at_589_nm": 2.79, "refractive_index_at_589_nm_by_polarisation": {"along a": 2.84, "along b": 2.76, "along c": 2.77}, "birefringence_at_long_wavelengths": 0.065, "birefringence_at_589_nm": 0.084, "abbe_number": 10, "onset_of_direct_absorption_at_1_per_μm_eV": 3.05, "onset_above_band_gap_eV": 0.26, "onset_of_direct_absorption_at_10_per_μm_eV": 3.36, "direct_absorption_at_589_nm_per_μm": 0, "efficiency_of_an_ideal_solar_cell_0.5_μm_thick_by_direct_absorption_percent": 4.0}, "ground_state": {"method": "r²SCAN", "program": "dft", "energy_above_hull_meV_per_atom": 0, "magnetic_order": "antiferromagnetic", "kind_of_order_is_decided_in_this_method": false}, "notes_on_the_results": {"notes": ["Every transition is moved up by 0.81 eV, which makes the least direct gap 2.90 eV, as in HSE06. The band gap in HSE06 is 2.80 eV, and without phonons nothing is absorbed between the two.", "The transition across r²SCAN's least direct gap, at Γ, is weak: its Kane energy 2|p|²/m is 0.25 eV, as a mean over polarisations (0.76 along a, 0.00 along b and 0.00 along c). The first transition at that point whose mean Kane energy is 1 eV or more lies 0.29 eV higher.", "Some polarisation reaches 1 per μm at 2.97 eV, and at 3.09 eV all of them do, a spread of 0.12 eV. By axis, it is first reached at 2.97 eV along a, 3.09 eV along b and 3.09 eV along c.", "Up to 10 eV, the mean ε₂, smoothed, has a peak of 9.3 at 4.6 eV.", "Sunlight (AM1.5G) offers 3.1 mA/cm² above the band gap of 2.80 eV, of which a film 500 nm thick on a mirror, with no reflection at its front, absorbs 1.8 by direct transitions. With only the radiative loss of a perfect absorber with that gap, a film's efficiency would be 4.0%.", "The remaining notes are on the crystal's structure and ground state.", "The magnetic order is undecided, since the lowest states are too close to rank with confidence.", "The gap depends on the order: in r²SCAN and on the same k-points, another state, with a net moment of 3.5 μB per formula unit, has a gap that is 0.07 eV narrower."]}, "run_times": {"this_property": ["HSE06 single point with band energies (20 atoms, 24 k-points, bands at 5 k-points, spin-polarised): 4.8 min on 16 vCPUs (Intel Xeon).", "r²SCAN single point with independent-particle optics, 2 runs (20 atoms, 96 k-points, spin-polarised): 57 s (1 k-point for the optics, 101 empty bands) and 12 min (150 empty bands) on 16 vCPUs (AMD EPYC).", "Together these used 4.8 vCPU-hours."]}}